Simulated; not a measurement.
{"formula": "NaLiPdSe2", "space_group": "Cmc2_1", "property": "orbital make-up of the electronic states", "method": {"name": "r²SCAN, with Löwdin's projections of the states", "program": "our DFT code", "known_error": "In our tests on 61 crystals, our DFT code and VASP agreed within 0.05 eV on a centre and 1 point on a share nine times in ten, but another choice of orbitals often changes a share by 10 to 60% of itself, and typically moves a centre by 0.1 eV, or by 0.3 for an early metal's d and 0.7 for a metal's p."}, "notes": ["Our DFT code projects the states on free atoms' orbitals, made orthogonal by Löwdin's method, and our own script averages over energy, so counts and shares are approximate.", "A shell's centre is the mean energy of the middle 80% of its filled states, over all its element's atoms, and its marks are the means around their 10% and 90% points. Its count includes its share of the bonds, so a formally empty shell has one too.", "Energies are from the valence-band top, and states are counted down to −12 eV, or −17 for Se 4p. A shell may have gaps between its marks, so its centre is a mean and needn't be a level. Weight in a distant band can pull a mark far out, and the centre too.", "The shares of the highest filled and the lowest empty state are means over any states that are degenerate with them. Those within 0.3 eV can differ, since a flatter band nearby can outweigh that state.", "The rest of the states lies in shells that aren't named, such as most elements' outer s, or in no orbital, as between the atoms. Most metals' empty p shells aren't projected on, so their neighbours' counts and shares take in part of that weight.", "These states are calculated without spin–orbit coupling, which would split Se 4p."], "structure": {"cell": {"a": 3.705, "b": 10.643, "c": 10.321}, "sites": [["Na", "4a", 0, 0.1745, 0], ["Li", "4a", 0, 0.433, 0.2254], ["Pd", "4a", 0, 0.1418, 0.3357], ["Se", "4a", 0, 0.2545, 0.7151], ["Se", "4a", 0, 0.4584, 0.9576]], "relaxed_in": "r²SCAN", "starting_structure": "a calculated one, made by putting other elements into a structure from the Materials Project or the Crystallography Open Database and relaxing it with the learned potential PET-OMat"}, "values": {"filled_shells": {"Pd 4d": {"electrons_per_atom": 9.0, "centre_eV": -2.59, "lower_mark_eV": -4.5, "upper_mark_eV": -1.0}, "Se 4p": {"electrons_per_atom": 4.8, "centre_eV": -2.6, "lower_mark_eV": -4.7, "upper_mark_eV": -0.7}}, "shares_within_0.3_eV_of_the_valence_band_top_percent": {"Se 4p": 71, "Pd 4d": 26, "the rest": 3}, "shares_within_0.3_eV_of_the_conduction_band_bottom_percent": {"Se 4p": 52, "Pd 4d": 33, "the rest": 15}, "shares_of_the_highest_filled_state_percent": {"Se 4p": 77, "Pd 4d": 22, "the rest": 1}, "shares_of_the_lowest_empty_state_percent": {"Se 4p": 45, "Pd 4d": 36, "the rest": 19}}, "ground_state": {"method": "r²SCAN", "program": "our DFT code", "energy_above_hull_meV_per_atom": 29, "magnetic_order": "none"}, "notes_on_the_results": {"notes": ["The remaining notes are on the crystal's structure and ground state.", "At its size, the gap in r²SCAN is typically 20 to 40% too narrow, by our tests, and can be under half the real one."]}, "run_times": {"this_property": ["Our DFT code, r²SCAN single point with density of states (10 atoms, 243 k-points, 1,536-point k-mesh for the density of states): 52 s on 16 vCPUs (Intel Xeon)."]}}